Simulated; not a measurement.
{"formula": "TiRuIrGa", "space_group": "F-43m", "property": "dielectric response", "method": {"name": "r²SCAN perturbation theory, at 0 K", "program": "dft", "known_error": "In our tests against measurements, in r²SCAN, electronic permittivities were typically 5% off (81 crystals)."}, "notes": ["The remaining notes are on the crystal's structure and ground state.", "The ground state's two gaps alone don't show whether spin–orbit coupling has inverted the bands.", "In an intermetallic compound, boride, carbide or silicide of a transition metal, the gap in r²SCAN can be too wide as well as too narrow."], "caution": "Some of these results are doubtful; see the notes after them.", "structure": {"cell": {"a": 6.073}, "sites": [["Ti", "4a", 0, 0, 0], ["Ru", "4c", 0.25, 0.25, 0.25], ["Ir", "4d", 0.75, 0.75, 0.75], ["Ga", "4b", 0.5, 0.5, 0.5]], "relaxed_in": "r²SCAN", "starting_structure": "a calculated one from the Open Quantum Materials Database"}, "values": {"static_permittivity": null, "electronic_permittivity": null, "ionic_permittivity": null, "refractive_index": null, "principal_refractive_indices": null, "birefringence": null, "reflectance_below_the_gap": null, "electronic_polarisability_Å3_per_formula_unit": null, "static_permittivity_tensor": null, "electronic_permittivity_tensor": null, "born_charges_e": null, "infrared_active_frequencies_cm-1": null, "permittivity_that_each_adds": null, "other_optical_frequencies_cm-1": null, "highest_polar_longitudinal_frequency_cm-1": null}, "ground_state": {"method": "r²SCAN", "program": "dft", "energy_above_hull_meV_per_atom": 0, "magnetic_order": "none"}, "notes_on_the_results": {"notes": ["The k-mesh may be coarse for the vibrations. It wasn't refined further, since a small error in their forces would change the static permittivity by under 4%.", "The numbers that follow are only as calculated, and are too unsure to count as results. In r²SCAN the gap is only 0.06 eV, under our limit of 0.1 eV, below which the response to a field may not be converged.", "Electronic permittivity ε∞, with the ions held: 41.84. Well below the gap and above the vibrations, the mean gives a refractive index of 6.468. The least direct gap is only 0.14 eV in r²SCAN, whose gaps are usually too narrow, so the electronic permittivity and the figures that grow with it may be too large. In our tests r²SCAN's ε∞ was 7% above measurement in GaAs, but 29% in Cu₂O, whose band edge has d states.", "Born charges in e, as means over directions: Ti +5.93, Ru −4.63, Ir −4.54, Ga +3.24.", "Static permittivity, with the ions free and the cell held: 60.8. Of the 18.9 that the ions add to the mean permittivity, 12.0 comes from the vibration at 254 cm⁻¹ (kinetic energy 83% Ti and 14% Ru), 5.27 from that at 196 cm⁻¹ (47% Ga and 45% Ir) and 1.71 from that at 224 cm⁻¹ (54% Ru and 35% Ga). The polar vibrations' mean frequency, weighted by what each adds and taken over inverse squares, is 230 cm⁻¹.", "Optical vibrations at Γ, without the longitudinal shift, in cm⁻¹: 196* (×3), 224* (×3), 254* (×3). Those marked * are infrared-active. The lowest optical vibration's kinetic energy is 47% Ga and 45% Ir, and the highest one's 83% Ti and 14% Ru. With the field that a long polar wave brings, the highest frequency in any direction is 294 cm⁻¹, and that vibration's kinetic energy is 74% Ti and 20% Ru.", "Spin–orbit coupling may invert the bands, and these values, which leave it out, could then be far off."]}, "run_times": {"this_property": ["r²SCAN DFPT Γ-point phonons, permittivity and Born charges with their ground state (4 atoms, 9×9×9 k-mesh, 22×22×22 k-mesh for the density and further k-points of its own for the field's response): 2.2 min on 4 vCPUs (AMD EPYC)."]}}